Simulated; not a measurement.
{"property": "how strain changes a hop's barrier", "host": "silicon", "formula": "Si", "defect": "an interstitial N", "symbol": "N_i", "method": "Plane-wave PAW DFT, in a supercell of 256 sites with one k-point away from Γ, Gaussian smearing of 0.01 eV and no symmetry, at 0 K and without vibrations, dispersion or spin–orbit coupling. The starts are the lowest form and the highest saddle of the lowest path for long-range travel that a search with elastic bands had found in r²SCAN, without strain and with an older build. r²SCAN relaxed the atoms to 0.005 eV/Å without strain, and to 0.01 at each strain of the series. The saddle, to twice those forces, came from a minimum-mode search that tested its curvature and order once but not its ends, and was mostly followed by relaxations across that mode and our own Newton steps along it. HSE06 and PBEsol each moved the atoms again, without strain. Each method has its own lattice and elastic constants, and its cutoff's middle is 570 eV in r²SCAN, 510 eV in HSE06 and 510 eV in PBEsol. Each relaxed cell was searched for lower electronic states. A strained one starts from the unstrained structure and magnetic order, so another form may come lower under strain. Dipoles come from the stress less the perfect supercell's, averaged over the defect's own symmetry. Charged formation energies have Kumagai and Oba's correction, with r²SCAN's static permittivity and its slope in the strain. Their dipoles take the band edge's own slope, in place of the program's estimated offset. A barrier is a plain difference of energies.", "known_error": "This kind missed its check against measurements. The main methods missed five measured migration volumes, all small, by 93% of their mean size on average. Only one was in a host with a gap, germanium, where r²SCAN has the right sign but over twice the size. No saddle's anisotropy was checked. A migration volume can depend on the supercell's size, mostly in oxides and Ge. In r²SCAN a larger supercell changed 13 of 77 migration volumes by over 10% and 0.5 Å³, with a median of 19% among those. Ten of them were among the 32 in oxides, and two among the five in Ge.", "definitions": "Strain and stress are positive in tension. The conventional cell's a lies along x and its b in the plane of x and y, and tensors are listed as xx, yy, zz, yz, xz and xy. The elastic dipole is minus the formation energy's slope in the strain, with the atoms' chemical potentials fixed. The relaxation volume is that energy's slope in the pressure, where 1 Å³ is 6.24 meV/GPa. It's the crystal's change of volume at a fixed number of sites. An atom's listed neighbours are only its nearest, and may leave out bonds that are over about a tenth longer. A charged defect's values depend on where its electrons go, and have the Fermi level tied to the valence band's top unless they name the conduction band. Where a strain splits either edge, dipoles and slopes take its mean. The barrier is the saddle's energy over the lowest form's, which needn't lie beside it, and leaves out the defect's formation. The migration dipole is the saddle's less the mean over the lowest form's orientations, and a positive migration volume means that pressure raises the barrier. Under biaxial strain the crystal is a film on the named plane with a free face, and under uniaxial stress a bar along the named direction with free sides, both by linear elasticity. Slopes are for the printed orientation under each equivalent plane or direction. The series takes at each sign the one that lowers the energy most, as if the defect could turn, and does so for the form and the saddle separately, so it gives the easiest copy of this hop, which needn't be enough for long-range travel. The barrier's slopes hold only while a strain splits the lowest form's orientations by less than kT.", "notes": ["This charge needn't be the stable one at a given Fermi level.", "The series changes the barrier by more than the margin at which the search met another saddle on this path and another form. No such rival was strained, so at the larger strains this needn't be the barrier to travel."], "host_crystal": {"space_group": "Fd-3m", "a_b_c_Å": {"r²SCAN": [5.444, 5.444, 5.444], "HSE06": [5.439, 5.439, 5.439], "PBEsol": [5.432, 5.432, 5.432]}, "volume_per_atom_Å3": {"r²SCAN": 20.17, "HSE06": 20.11, "PBEsol": 20.04}, "bulk_modulus_GPa": {"r²SCAN": 97, "HSE06": 98, "PBEsol": 94}, "elastic_constants_in_r²SCAN_GPa": {"C11": 168, "C12": 61, "C44": 81}, "band_gap_eV": {"r²SCAN": 0.77, "HSE06": 1.14, "PBEsol": 0.47}, "gap_under_pressure_meV_per_GPa": {"r²SCAN": -17.7, "HSE06": -17.8, "PBEsol": -18.8}}, "lowest_form": {"charge": -1, "net_spin_μB": 0, "structure_in_r²SCAN": {"point_group_within_0.04_Å": "2", "in_words": "One N lies between the sites, with 2 Si at 1.64 Å. The host's other largest moves are Si by 0.37 Å and Si by 0.37 Å.", "nearest_atoms_Å": ["N 0.00 0.00 0.00", "Si -1.28 -0.89 -0.51", "Si 0.51 0.89 1.28"]}, "elastic_dipole_eV": {"r²SCAN": [6.2, 6.2, 6.2, 5.9, 5.8, 5.9], "HSE06": [6.2, 6.3, 6.2, 5.7, 5.6, 5.7], "PBEsol": [5.0, 5.1, 5.0, 5.1, 5.0, 5.1]}, "relaxation_volume_Å3": {"r²SCAN": 10.3, "HSE06": 10.1, "PBEsol": 8.6}, "relaxation_volume_with_the_Fermi_level_at_the_conduction_band_Å3": {"r²SCAN": 13.1, "HSE06": 13.0, "PBEsol": 11.6}}, "saddle": {"charge": -1, "net_spin_μB": 0, "structure_in_r²SCAN": {"point_group_within_0.04_Å": "mm2", "in_words": "One N lies between the sites, with 3 Si at 1.73 to 1.76 Å. One Si has 1 N at 1.73 Å and 2 Si at 2.26 Å, and lies 0.66 Å from a site of Si, which in the perfect crystal has 4 neighbours at a mean 2.36 Å. The host's other largest moves are Si by 0.34 Å, Si by 0.34 Å, Si by 0.31 Å and Si by 0.31 Å.", "nearest_atoms_Å": ["Si 0.00 0.00 -0.87", "N 0.00 0.00 0.87", "Si 1.19 1.19 1.40", "Si -1.19 -1.19 1.40", "Si 1.46 -1.46 -1.77", "Si -1.46 1.46 -1.77", "Si -2.50 -2.50 -0.17", "Si 2.50 2.50 -0.17"]}, "Bader_charges_and_volumes_in_r²SCAN": "N -2.42 e and 17.2 Å³; Si -0.01 e and 20.7 Å³", "elastic_dipole_eV": {"r²SCAN": [-5.1, -5.1, 13.8, 0.0, 0.0, -7.0], "HSE06": [-5.0, -5.0, 13.5, 0.0, 0.0, -7.2], "PBEsol": [-5.5, -5.5, 12.3, 0.0, 0.0, -6.6]}, "relaxation_volume_Å3": {"r²SCAN": 2.0, "HSE06": 1.9, "PBEsol": 0.7}, "relaxation_volume_with_the_Fermi_level_at_the_conduction_band_Å3": {"r²SCAN": 4.8, "HSE06": 4.7, "PBEsol": 3.7}}, "hop": {"largest_moves_between_its_ends": "N by (-1.3, -0.8, 0.9) Å", "barrier_eV": {"r²SCAN": 0.44, "HSE06": 0.45, "PBEsol": 0.14}, "migration_dipole_eV": {"r²SCAN": [-11.3, -11.3, 7.6, 0.0, 0.0, -7.0], "HSE06": [-11.2, -11.2, 7.3, 0.0, 0.0, -7.2], "PBEsol": [-10.5, -10.5, 7.3, 0.0, 0.0, -6.6]}, "migration_volume_Å3": {"r²SCAN": -8.3, "HSE06": -8.2, "PBEsol": -7.8}, "slopes_of_the_barrier": {"meV_per_%_of_biaxial_strain": {"(0 0 1)": {"r²SCAN": 282, "HSE06": 279, "PBEsol": 268}, "(0 1 0), (1 0 0)": {"r²SCAN": -46, "HSE06": -44, "PBEsol": -51}}, "meV_per_%_of_strain_under_uniaxial_stress": {"[1 1 0]": {"r²SCAN": 207, "HSE06": 207, "PBEsol": 196}, "[1 -1 0]": {"r²SCAN": 57, "HSE06": 53, "PBEsol": 53}, "[1 0 -1], [0 1 1], [1 0 1], [0 1 -1]": {"r²SCAN": -21, "HSE06": -21, "PBEsol": -24}}}, "classical_rates_with_an_assumed_prefactor_of_1e13_per_s": {"at_400_°C": "A method's barrier is under 3 kT, so such a rate doesn't apply.", "at_1000_°C": "A method's barrier is under 3 kT, so such a rate doesn't apply."}}, "agreement_of_the_methods": "Each of the defect's volumes and slopes has 3 methods. Of the 10 that aren't close to zero, they agree on every sign, and their range is a median 12% of the largest size.", "series_in_r²SCAN": {"hydrostatic_pressure": {"volume_change_%": [-1.5, 0.0, 1.5], "pressure_GPa": [1.5, 0.0, -1.4], "lowest_form": {"mean_distance_from_N_to_its_2_nearest_Si_Å": [1.643, 1.641, 1.64]}, "saddle": {"mean_distance_from_N_to_its_3_nearest_Si_Å": [1.748, 1.752, 1.756]}, "barrier_eV": [0.369, 0.444, 0.519]}, "biaxial_strain_on_(0 0 1)_unless_another_is_named": {"strain_%": [-2.0, -1.0, 0.0, 1.0, 2.0], "stress_GPa": [-3.91, -1.9, 0.0, 1.78, 3.46], "volume_change_per_unit_strain": 1.27, "lowest_form": {"plane": ["(0 1 0)", "(0 1 0)", null, "(0 0 1)", "(0 0 1)"], "mean_distance_from_N_to_its_2_nearest_Si_Å": [1.646, 1.643, 1.641, 1.64, 1.64]}, "saddle": {"plane": ["(0 0 1)", "(0 0 1)", null, "(0 1 0)", "(0 1 0)"], "mean_distance_from_N_to_its_3_nearest_Si_Å": [1.745, 1.748, 1.752, 1.756, 1.76]}, "barrier_eV": [null, 0.159, 0.444, 0.393, 0.329], "notes": ["Where the barrier is null for no other reason, the saddle's structure has come level with the lowest form or below it, so the hop has changed."]}, "uniaxial_stress_along_[1 1 0]_unless_another_is_named": {"strain_%": [-1.0, 0.0, 1.0], "stress_GPa": [-1.76, 0.0, 1.69], "volume_change_per_unit_strain": 0.59, "lowest_form": {"direction": ["[1 -1 0]", null, "[1 1 0]"], "mean_distance_from_N_to_its_2_nearest_Si_Å": [1.641, 1.641, 1.639]}, "saddle": {"direction": ["[1 1 0]", null, "[1 0 -1]"], "mean_distance_from_N_to_its_3_nearest_Si_Å": [1.749, 1.752, 1.754]}, "barrier_eV": [0.298, 0.444, 0.477]}}, "run_times": ["r²SCAN relaxation and search for lower states of the perfect supercell, in the DFT code (256 atoms): 229 s on 16 vCPUs (AMD EPYC).", "r²SCAN relaxation and search for lower states, in the DFT code (257 atoms): 254 s on 16 vCPUs (AMD EPYC).", "r²SCAN relaxations and searches for lower states under strain of the perfect supercell, in the DFT code, 6 runs (256 atoms): 250 to 488 s each on 16 vCPUs (AMD EPYC).", "r²SCAN relaxations and searches for lower states under strain, in the DFT code (257 atoms): 1,933 s on 16 vCPUs (AMD EPYC).", "r²SCAN saddle search and search for lower states, in the DFT code (257 atoms): 948 s on 16 vCPUs (AMD EPYC).", "r²SCAN saddle searches and searches for lower states under strain, in the DFT code (257 atoms): 2,675 s on 16 vCPUs (AMD EPYC).", "HSE06 relaxation and search for lower states of the perfect supercell, in the DFT code (256 atoms): 48 s on one H200.", "HSE06 relaxation and search for lower states, in the DFT code (257 atoms): 50 s on one H200.", "HSE06 saddle search and search for lower states, in the DFT code (257 atoms): 51 s on one H200.", "PBEsol relaxation and search for lower states of the perfect supercell, in the DFT code (256 atoms): 74 s on 16 vCPUs (AMD EPYC).", "PBEsol relaxation and search for lower states, in the DFT code (257 atoms): 146 s on 16 vCPUs (AMD EPYC).", "PBEsol saddle search and search for lower states, in the DFT code (257 atoms): 110 s on 16 vCPUs (AMD EPYC)."]}